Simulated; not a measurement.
{"formula": "KBi4F13", "space_group": "I-4", "property": "point defect", "of": {"defect": "interstitial F"}, "method": {"name": "DD-RSH-CAM supercell at one k-point, with the atoms held where r²SCAN left them after a search in PBEsol, and corrected for its size", "program": "VASP 6.6.1, with our DFT code for the band gap and the permittivities, and pydefect 0.10.1 for the correction"}, "notes": ["Charges from +1 to −1 were calculated, in a supercell of 72 atoms whose images lie 11.1 Å apart. There, at one mean-value k-point, away from Γ, VASP relaxed nine defect structures with PBEsol, and then, with r²SCAN, the best at each charge that the defect held. A relaxation stops, often at its first step in the second functional, once it is predicted to gain under 4 meV more in the first or 8 meV in the second, and that gain is counted. One that runs out of steps may have up to 50 meV left. The size correction (after Kumagai and Oba) uses a static permittivity of 19 to 31 by axis.", "VASP then ran DD-RSH-CAM on four of the defect's structures and on the perfect cell, with the atoms held. Those are the states that were stable in r²SCAN or might become so, and the hybrid hasn't tested any other charge. The valence-band top is the perfect cell's highest level, moved by r²SCAN's step from its k-point to the true top, and the gap of 8.6 eV is DD-RSH-CAM's by our DFT code. These values leave out spin–orbit coupling, which narrows the ground state's gap by 0.80 eV. DD-RSH-CAM's share of exact exchange falls from 100% at short range to 33% at long range, which is the inverse of the crystal's electronic permittivity, and is half way between at 0.4 Å.", "Each charge's spin was chosen at a k-point that splits degenerate levels, and in PBEsol unless another came close there, so a higher one may be the true one. Only its likeliest places were calculated, so a lower one may have been missed. Only the nearest neighbours are listed, so longer bonds may be left out.", "The remaining notes are on the crystal's structure and ground state.", "Without spin–orbit coupling, the gap in r²SCAN of a compound of Pb, Bi or Po can be far wider than the real one, as it is in PbTe and Bi₂Te₃.", "With spin–orbit coupling a gap in r²SCAN is usually too narrow, so it needn't be nearer the real one than the gap without."], "caution": "Some of these results are doubtful; see the notes after them.", "structure": {"cell": {"a": 9.131, "c": 6.227}, "sites": [["K", "2a", 0, 0, 0], ["Bi", "8g", 0.0552, 0.2998, 0.5072], ["F", "2c", 0, 0.5, 0.25], ["F", "8g", 0.0636, 0.3579, 0.893], ["F", "8g", 0.0879, 0.8561, 0.6723], ["F", "8g", 0.118, 0.7664, 0.2759]], "relaxed_in": "r²SCAN", "starting_structure": "a guess, made by putting other elements into another crystal's structure, and relaxing or resizing it with learned potentials"}, "values": {"host_band_gap_eV": 8.64, "stable_charges": [1, 0, -1], "transition_levels": [{"charges": "+1/0", "above_valence_band_eV": 2.36, "below_conduction_band_eV": 6.28}, {"charges": "0/-1", "above_valence_band_eV": 2.81, "below_conduction_band_eV": 5.84}]}, "ground_state": {"method": "r²SCAN", "program": "our DFT code", "energy_above_hull_meV_per_atom": 0, "magnetic_order": "none"}, "notes_on_the_results": {"notes": ["As the Fermi level rises through the gap, the defect's charge goes from +1 to 0, then −1. (+1/0) lies 2.36 eV above the valence-band top and 6.28 eV below the conduction-band bottom. (0/−1) lies 2.81 eV above the valence-band top and 5.84 eV below the conduction-band bottom.", "Counting from the valence-band top, the study from r²SCAN's energies, in HSE06's gap of 6.6 eV, has (+1/0) unsettled at 0.54 eV; (0/−1) at 2.16 eV. That puts (0/−1) 4.45 eV below HSE06's conduction-band bottom. That study's energy at a charge of 0 isn't plain r²SCAN's, whose self-interaction tends to spread a carrier. The trapped hole's energy is taken from its orbital, as calculated in the same structure without that carrier.", "At a charge of −1, it has 2 Bi at 2.24 to 2.48 Å, 4 F at 2.42 to 2.70 Å and 1 K at 2.63 Å, and one F atom has moved 0.9 Å away from it. At a charge of 0, with one unpaired electron and 86% of the atoms' spin on one F, it has 3 F at 2.09 to 2.53 Å. At a charge of +1, it has 1 Bi at 2.00 Å and 1 K at 2.67 Å.", "At a charge of +1, DD-RSH-CAM leaves a force of 1.4 eV/Å, net of any in the perfect cell, on an atom, so that state might gain up to some tenths of an eV by relaxing. With self-interaction taken out, the study in r²SCAN traps a hole 2.16 eV from the valence-band top, at a charge of 0. Methods can differ by half an eV or more on such a carrier, even on one structure.", "In the study in r²SCAN, the last hole at a charge of +1 is bound hardly more deeply, if at all, than one that traps itself in the perfect crystal, which gains 1.06 eV with its self-interaction avoided. So it may belong or pass to the host, and that charge may not be stable. In our tests on seven alkali halides, DD-RSH-CAM's gap was within 0.45 eV of the measured one in five, and 0.8 and 1.3 eV too wide in the two fluorides. So this gap may be too wide, and levels may lie nearer one edge or both than is given."], "on_the_method": {"known_error": "This sort of defect wasn't checked systematically, but donors' levels deeper than 0.1 eV were 0.4 eV from measured ones on average, and anion vacancies' 0.2 eV."}}, "run_times": {"this_property": ["Our DFT code, r²SCAN DFPT permittivity and Born charges with their ground state (18 atoms, 32 k-points, further k-points of its own for the field's response): 6 s on 16 vCPUs (AMD EPYC).", "Our DFT code, RPA@r²SCAN dielectric matrix at one q-point with its ground state (18 atoms, 3 k-points, 1,083 empty bands, 150 eV screening cutoff): 56 s on 16 vCPUs (Intel Xeon).", "Our DFT code, DD-RSH-CAM single point (18 atoms, 3×3×3 k-mesh): 66 s on 16 vCPUs (Intel Xeon).", "Our DFT code, DD-RSH-CAM's screened stand-in single point with band energies (18 atoms, 3×3×3 k-mesh, bands at 3 k-points): 1.9 min on 16 vCPUs (Intel Xeon).", "Our DFT code, HSE06 single point with band energies (18 atoms, 3×3×3 k-mesh, bands at 3 k-points): 64 s on 16 vCPUs (Intel Xeon).", "Our DFT code, r²SCAN single point with band energies (18 atoms, 5×5×5 k-mesh, bands at 4 k-points): 26 s on 4 vCPUs (Intel Xeon).", "Our DFT code, r²SCAN DFPT Γ-point phonons, permittivity and Born charges with their ground state (18 atoms, 32 k-points, further k-points of its own for the field's response): 33 s on 16 vCPUs (AMD EPYC).", "pydefect, finite-size charge corrections, 20 runs: 2 to 3 s each on 4 vCPUs, summing to 46 s.", "Its runs, timed or not, include those on the perfect crystal, and the semilocal search for the defect's structures."]}}